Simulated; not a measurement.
{"formula": "Mg4Pt2AlSi", "space_group": "P-6m2", "property": "electric field gradients and quadrupole couplings", "method": {"name": "r²SCAN", "program": "dft", "known_error": "These runs use's own PAW data, which differ from the ground state's."}, "notes": ["The gradients are for atoms at rest. Vzz is the tensor's principal value of largest size. A coupling is the size of eQVzz/h, for the isotope's tabulated quadrupole moment Q (Stone, IAEA, INDC(NDS)-0833, 2021). A site's number counts its element's sites in the structure's order.", "Spin–orbit coupling is left out, which can move the gradients at and beside Pt. In our tests it moved some heavy elements' by next to nothing, and Bi's in Bi₂Se₃ by over half."], "caution": "Some of these results are doubtful; see the notes after them.", "values": {"sites": {"Mg1": {"Vzz_1e21_V_per_m2": -0.72, "asymmetry": 0.0, "isotope": "25Mg", "quadrupole_coupling_size_MHz": 3.47, "highest_NQR_line_MHz": 1.04}, "Mg2": {"Vzz_1e21_V_per_m2": 0.11, "asymmetry": 0.0, "isotope": "25Mg", "quadrupole_coupling_size_MHz": 0.543, "highest_NQR_line_MHz": 0.163}, "Pt1": {"Vzz_1e21_V_per_m2": 1.17, "asymmetry": 0.0, "Vzz_axis": "along c"}, "Pt2": {"Vzz_1e21_V_per_m2": 12.2, "asymmetry": 0.0, "Vzz_axis": "along c"}, "Al": {"Vzz_1e21_V_per_m2": 6.04, "asymmetry": 0.0, "isotope": "27Al", "quadrupole_coupling_size_MHz": 21.4, "highest_NQR_line_MHz": 6.43}, "Si": {"Vzz_1e21_V_per_m2": 5.69, "asymmetry": 0.0}}}, "structure": {"cell": {"a": 4.312, "c": 8.58}, "sites": [["Mg", "2g", 0, 0, 0.3307], ["Mg", "2h", "1/3", "2/3", 0.1638], ["Pt", "1a", 0, 0, 0], ["Pt", "1d", "1/3", "2/3", 0.5], ["Al", "1e", "2/3", "1/3", 0], ["Si", "1f", "2/3", "1/3", 0.5]], "relaxed_in": "r²SCAN", "starting_structure": "a calculated one from the Open Quantum Materials Database"}, "ground_state": {"method": "r²SCAN", "program": "dft", "energy_above_hull_meV_per_atom": 0, "magnetic_order": "none"}, "notes_on_the_results": {"notes": ["By Löwdin's projections in the DFT code, Pt1's d orbitals hold 9.25 electrons, and dxy + dx²−y² − (dxz + dyz)/2 − dz² is −0.04, with z along the axis of Vzz; Pt2's d orbitals hold 9.21 electrons, and dxy + dx²−y² − (dxz + dyz)/2 − dz² is −0.08, with z along the axis of Vzz. These counts move charge from anions to cations, so they compare only between sites with like neighbours, and to about 0.03 electron. A positive imbalance makes Vzz more positive, but uneven p orbitals, which aren't counted, often outweigh it.", "The gradient at Pt1 and Pt2 is what is left of large parts that cancel.", "At Mg1, Mg2, Al and Si, a coarser mesh of k-points may change the gradient by up to a quarter, or by 0.04 × 10²¹ V/m² where it is small.", "We haven't compared a gradient at Pt1 and Pt2 with measurement, so the known error doesn't cover it."]}, "run_times": {"this_property": ["r²SCAN single point with electric field gradients (8 atoms, 3,610 k-points): 2.5 min on 4 vCPUs (Intel Xeon).", "r²SCAN single point with electric field gradients on a coarser k-mesh as a check (8 atoms, 1,800 k-points): 35 s on 4 vCPUs (Intel Xeon).", "r²SCAN single point (8 atoms, 864 k-points): 22 s on 4 vCPUs (AMD EPYC).", "Together these used 14 vCPU-minutes."]}}